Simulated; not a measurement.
{"formula": "K3Ba2PaO6", "space_group": "C2/m", "property": "effective masses", "method": {"name": "r²SCAN without spin–orbit coupling or phonons, as the bare bands' conductivity masses, averaged over each edge's carriers at 300 K", "program": "The DFT code and BoltzTraP2 26.3.1"}, "notes": ["A carrier's mass is the harmonic mean over directions.", "The distance to the next band is the least at one k-point, among the states within 0.1 eV of the edge.", "In reality an actinide's 5f bands are much changed by spin–orbit coupling and by correlation, which are left out, so the figures for any edge that is made of them are only a rough guide.", "Coordinates of k are in the reciprocal axes of the conventional cell.", "The remaining notes are on the crystal's structure and ground state.", "Few compounds of Pa have been made, so a missing competing phase is likelier than usual.", "Where empty 5f levels set the gap, that in r²SCAN can be far narrower than a hybrid functional's, and we haven't tested it against measurement.", "With spin–orbit coupling a gap in r²SCAN is usually too narrow, so it needn't be nearer the real one than the gap without."], "caution": "Some of these results are doubtful; see the notes after them.", "values": {"electron_mass_mₑ": 6.9, "electron_masses_by_direction_mₑ": {"along b": 5.5, "at 3° from a": 5.6, "at 3° from the normal to the ab plane": 14}, "electron_density_of_states_mass_mₑ": 9.0, "effective_density_of_conduction_states_at_300_K_per_cm3": 6.8e+20, "conduction_bottom_at": "near k = (0.66, 0, −0.38)", "distance_to_the_next_conduction_band_eV": 0.37, "hole_mass_mₑ": 4.2, "hole_masses_by_direction_mₑ": {"along b": 3.2, "at 7° from a": 3.7, "at 7° from the normal to the ab plane": 8.2}, "hole_density_of_states_mass_mₑ": 8.3, "effective_density_of_valence_states_at_300_K_per_cm3": 6.1e+20, "valence_top_at": "zone-boundary point k = (0.5, 0.5, −0.5)", "distance_to_the_next_valence_band_eV": 0.0}, "structure": {"cell": {"a": 6.607, "b": 11.47, "c": 6.577, "beta": 109.8}, "sites": [["K", "2a", 0, 0, 0], ["K", "4g", 0, 0.3404, 0], ["Ba", "4h", 0, 0.1672, 0.5], ["Pa", "2d", 0, 0.5, 0.5], ["O", "4i", 0.285, 0, 0.694], ["O", "8j", 0.2055, 0.3606, 0.699]], "relaxed_in": "r²SCAN", "starting_structure": "a calculated one from the Alexandria database"}, "ground_state": {"method": "r²SCAN", "program": "dft", "energy_above_hull_meV_per_atom": 0, "magnetic_order": "none"}, "notes_on_the_results": {"notes": ["HSE06 puts the conduction bottom at Γ, so the electrons' masses may differ from these."], "on_the_method": {"known_error": "We have no test on bands as narrow as its electrons' and holes', whose masses depend strongly on the functional, and whose real carriers often hop as small polarons."}}, "run_times": {"this_property": ["r²SCAN single point with band energies, 5 runs (12 atoms, 36 k-points): from 7 s to 26 s (both of those: bands at 320 k-points) on 16 vCPUs, summing to 76 s.", "r²SCAN single point with band energies (12 atoms, 36 k-points, bands at 1 k-point): 13 s on 4 vCPUs (Intel Xeon).", "BoltzTraP2, band interpolation and Boltzmann transport (12 atoms, 8 bands, 519 irreducible k-points): 7 s on 4 vCPUs (Intel Xeon).", "Together these used 22 vCPU-minutes."]}}